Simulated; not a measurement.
{"property": "capture of carriers at a defect's level", "host": "β-Si₃N₄", "formula": "Si3N4", "space_group": "P6_3/m", "defect": "Ge on a site of Si next to an interstitial H", "symbol": "Ge_Si–H_i", "level": "(-2/-3)", "method": "Every value is calculated by DFT, and not measured, in our plane-wave PAW DFT code. Each is under its method's name: the screened hybrid HSE06; DD-r²SCAN, which is r²SCAN with a share of 1/ε∞ = 0.248 of unscreened exact exchange; the middle-range hybrid HISS; or plain r²SCAN, whose gap is too narrow. The cell has 168 sites, on r²SCAN's lattice, with one mean-value k-point and smooth cutoffs centred on 480 eV (HSE06 and HISS) and 510 eV (DD-r²SCAN and r²SCAN). Each charge's start came from a search of many sites, shapes and spins in r²SCAN and HSE06, on an earlier build. HSE06 relaxed those starts. To find two states that a downhill path joins, one charge's structure is then given the other charge and relaxed. Each method relaxed both states at those spins, and followed each along the line through the minima, with closed shells kept unpolarised. Lower electronic states were searched for at both minima's structures, and not at the other points. The points take a looser SCF tolerance than the default, which moved a test's energy by under 0.2 meV. Where the carrier leaves its orbital on the defect, the difference of the two curves is extended as a straight line. Levels have Kumagai and Oba's correction (Phys. Rev. B 89, 195205), and count from that method's own band edges. The ions beyond the cell are added, as a second vibration that a point charge displaces, to the relaxation energies, Huang–Rhys factors, light, barriers and cross-sections. Cross-sections follow Alkauskas, Yan and Van de Walle (Phys. Rev. B 90, 075202), on each method's anharmonic curves. All take HSE06's electron–phonon coupling with the bands within 26 meV of the edge, uncorrected for the cell's charge, and a point charge's Sommerfeld factor at HSE06's harmonic mean mass. That analysis is by our own code. There is no spin–orbit coupling, dispersion term, vibrational entropy or narrowing of the gap by vibrations.", "lab_check": {"result": "This kind missed most of the marks that were set before it was compared with measurements. Only its levels passed. The figures are HSE06's, mostly for Si, Ge and GaN, and no gate oxide or silicon nitride was checked.", "levels": "Passed in HSE06 and DD-r²SCAN, and missed in the other two. 55 of 57 were found, and missed by 0.13 eV on average (10% of the gap), and by up to 0.67. DD-r²SCAN's missed by 0.13, HISS's by 0.18 and r²SCAN's by 0.28. Differences within a host missed by 0.14 eV, which is 90% of their mean size, though those over 0.2 eV had the right sign in 93% of pairs. The only three in oxides (Ga₂O₃ and ZnO) were all about 0.4 eV too shallow (34 to 71% of their depth). HSE06's gaps of GaN and AlN are 8% too narrow, and the other hybrids' 5 to 16% too wide. Oxides' gaps may be further off.", "relaxation_energies": "Missed. 20 were too large by 0.17 eV on average (53% of the measured mean), as an offset and not a factor, and the other hybrids' were larger still. In GaN about 0.07 eV of that comes from how the measured ones are defined. Changes within a host were good to 28%, and those over 0.1 eV had the right sign in 96% of pairs. Ten phonon energies were 37% too low, largely as they leave out the ions beyond the cell.", "light": "Missed. All 16 energies were too low, by 0.45 eV on average (17%; DD-r²SCAN's missed by 12% and HISS's by 11%) and by up to 1.3 in ZnO, though changes over 0.2 eV within a host all had the right sign. Ten widths in GaN were within 11% on average, but their order was unreliable.", "cross_sections": "Missed badly. 30 of 44 got a value. The 16 that release under three times their relaxation energy were off by a median factor of 10, and by up to 10⁵. The other 14 were off by a median factor of about 6,000, and by up to 10¹⁰ or more, nearly all too low, as were all 7 at attractive centres.", "barriers": "Missed. The cross-sections' own had a value for only 11, which missed by 0.02 eV on average, or as much as their size. Of the 16 classical barriers on the curves, 8 were under 0.1 eV, and the rest were 0.12 to 2.3 eV. So a high barrier or a small cross-section here doesn't show that the real capture is slow."}, "known_error": "A random sample, of 69 levels of 25 defects, was repeated in HSE06 in a cell about twice as large, at one k-point. In gaps over 2 eV the levels moved by 0.3% of the gap on average, the relaxation energies by 1.5% of their mean and the barriers by 5% of theirs. In narrower gaps those were 1.3%, 7% and 27%, the last mostly in a few cases. Cross-sections typically moved under twofold, but at worst by over 10⁵ (in Ge). By the later, fuller set of those repeats, about one in nine distances between the minima, and one in seven Huang–Rhys factors, moved by 10% or more. Searching 26 crossings in all coordinates changed their barriers by about 20% of their mean, and lowered 5 by over 0.1 eV. In a small cell, VASP's HSE06 repeated 172 sums of the two relaxation energies to 0.3% of their mean in the wider gaps, and to 0.5% in the narrower. In one more it ended in another electronic state, and was 55% higher. A barrier that rests on an extended curve is rough. Searching 61 defects again, with three times the random moves, found a lower state at 7 of their 183 stable charges (4%).", "definitions": "Q is the mass-weighted distance along the straight line from the higher charge's minimum (x = 0) to the lower's (x = 1). A charge's relaxation energy is its energy at the other's structure above its own minimum. Its phonon energy is from the cell's curvature along Q about that minimum, and its Huang–Rhys factor counts the phonons in its relaxation. A barrier on the curves is the least classical energy at which the two states meet, with the carrier at its band's edge. Tunnelling or a crossing off the line can make a real activation energy far lower, and a repulsive centre's field adds to it. Marcus's is (released − λ)²/4λ, for the mean relaxation energy λ, where the two are within twofold. A capture is inverted if it releases more than the final charge's relaxation energy. Light's energies are vertical ones, between the level and that band's edge. They're given where they lie in the gap and both charges keep the carrier on the defect, and don't show that it glows. A width is at half height, for a Gaussian. It takes one vibration along the line for all those in the cell, and so is narrower than they would give wherever soft and stiff ones both take part. A cross-section is for direct capture by many phonons alone, into one final structure, and is the coefficient over √(3kT/m), with the density-of-states mass. It leaves out capture through excited or hydrogen-like states, other vibrations, Auger capture and light, so a real one can be far larger. The carrier is taken to be in its band, though many oxides trap holes by themselves. A host's atom between the sites, with an empty site beside it, has sometimes just swung aside by about 1 Å, with its bonds whole. A small v is a vacancy.", "notes_with_values_in_HSE06_unless_they_name_another_method": ["Some of these results are doubtful; see the notes after them."], "band_gap_eV": {"HSE06": 5.77, "DD-r²SCAN": 6.95, "HISS": 6.62, "r²SCAN": 4.99}, "level_above_valence_band_eV": {"HSE06": 4.55, "DD-r²SCAN": 5.22, "HISS": 5.17, "r²SCAN": 3.93}, "distance_between_the_minima_u½Å": {"HSE06": 3.52, "DD-r²SCAN": 3.55, "HISS": 3.64, "r²SCAN": 3.45}, "longest_move_of_an_atom_Å": {"HSE06": 0.54, "DD-r²SCAN": 0.53, "HISS": 0.55, "r²SCAN": 0.51}, "part_of_each_relaxation_energy_from_ions_beyond_the_cell_eV": 0.21, "states": [{"charge": -2, "net_spin_μB": 1, "structure_in_HSE06": "One Ge lies between the sites, with 1 H at 1.61 Å and 3 N at 1.88 to 2.09 Å. One H lies between the sites, with 1 Ge at 1.61 Å, 5 N at 2.41 to 2.65 Å and 3 Si at 2.64 to 2.80 Å. A 4-fold site of Si is empty, 1.50 Å from the Ge and 2.91 Å from the H. Those two atoms are 1.61 Å apart.", "relaxation_energy_eV": {"HSE06": 1.43, "DD-r²SCAN": 1.48, "HISS": 1.54, "r²SCAN": 1.34}, "phonon_energy_meV": {"HSE06": 32, "DD-r²SCAN": 33, "HISS": 33, "r²SCAN": 32}, "Huang_Rhys_factor": {"HSE06": 39.0, "DD-r²SCAN": 40.0, "HISS": 42.0, "r²SCAN": 37.0}}, {"charge": -3, "net_spin_μB": 0, "structure_in_HSE06": "One Ge lies between the sites, with 1 H at 1.62 Å and 2 N at 1.94 to 2.06 Å. One H lies between the sites, with 1 Ge at 1.62 Å, 4 N at 2.28 to 2.61 Å and 1 Si at 2.33 Å. A 4-fold site of Si is empty, 1.86 Å from the Ge and 3.04 Å from the H. Those two atoms are 1.62 Å apart.", "relaxation_energy_eV": {"HSE06": 1.54, "DD-r²SCAN": 1.61, "HISS": 1.68, "r²SCAN": 1.45}, "phonon_energy_meV": {"HSE06": 31, "DD-r²SCAN": 31, "HISS": 31, "r²SCAN": 30}, "Huang_Rhys_factor": {"HSE06": 45.0, "DD-r²SCAN": 47.0, "HISS": 49.0, "r²SCAN": 43.0}}], "electron_capture": {"reaction": "Ge_Si–H_i(-2) + e⁻ → Ge_Si–H_i(-3)", "centre": "repulsive", "energy_released_eV": {"HSE06": 1.22, "DD-r²SCAN": 1.73, "HISS": 1.46, "r²SCAN": 1.06}, "barrier_on_the_curves_eV": {"HSE06": 0.02, "DD-r²SCAN": 0.0, "HISS": 0.01, "r²SCAN": 0.03}, "Marcus's_barrier_eV": {"HSE06": 0.01, "DD-r²SCAN": 0.01, "HISS": 0.0, "r²SCAN": 0.02}, "emitted_light_eV": {"DD-r²SCAN": 0.12}, "absorbed_light_that_frees_the_carrier_eV": {"HSE06": 2.64, "DD-r²SCAN": 3.21, "HISS": 3.0, "r²SCAN": 2.4}, "doubts_on_the_cross_section": "A point charge overstates the repulsion of so heavy or weakly screened a carrier.", "direct_multiphonon_cross_section_at_300_K_cm²": {"HSE06": 1.5e-20, "DD-r²SCAN": 2.8e-20, "HISS": 2.2e-20, "r²SCAN": 9.5e-21}, "its_range_among_the_hybrids_in_decades": 0.3, "in_HSE06": {"coupling_eV_per_u½Å": 0.012, "coupling_taken_at": "Ge_Si–H_i(-3)", "Sommerfeld_factor_at_300_K": 1.1e-05, "coefficient_at_300_K_cm³_per_s": 2.1e-13, "cross_section_cm²": {"150 K": 4.7e-22, "450 K": 7.1e-20}, "its_activation_energy_near_300_K_eV": 0.11}}, "hole_capture": {"reaction": "Ge_Si–H_i(-3) + h⁺ → Ge_Si–H_i(-2)", "centre": "attractive", "energy_released_eV": {"HSE06": 4.55, "DD-r²SCAN": 5.22, "HISS": 5.17, "r²SCAN": 3.93}, "barrier_rests_on_an_extended_curve_in": "DD-r²SCAN, HISS and r²SCAN", "barrier_on_the_curves_eV": {"HSE06": "not found, as too few points count", "DD-r²SCAN": "over 2.5", "HISS": "over 2.5"}, "Marcus's_barrier_eV": {"HSE06": 1.59, "DD-r²SCAN": 2.18, "HISS": 1.96, "r²SCAN": 1.15}, "emitted_light_eV": {"HSE06": 3.12, "DD-r²SCAN": 3.74, "HISS": 3.63, "r²SCAN": 2.59}, "its_width_at_0_K_eV": {"HSE06": 0.54, "DD-r²SCAN": 0.55, "HISS": 0.56, "r²SCAN": 0.53}, "absorbed_light_that_frees_the_carrier_eV": {"DD-r²SCAN": 6.84}, "doubts_on_the_cross_section": "An attractive centre often captures much faster through its hydrogen-like states.", "direct_multiphonon_cross_section_at_300_K_cm²": {"DD-r²SCAN": "under 1e-24", "HISS": "under 1e-24", "r²SCAN": 1e-24}, "in_HSE06": {"coupling_eV_per_u½Å": 0.056, "coupling_taken_at": "Ge_Si–H_i(-2)", "Sommerfeld_factor_at_300_K": 62.0}}, "agreement_between_methods": {"the_level_lies": {"in the gap's upper half": "HSE06, DD-r²SCAN, HISS and r²SCAN"}, "the_lower_barrier_on_the_curves_is": {"the electron's": "DD-r²SCAN, HISS and r²SCAN"}, "the_electron's_capture_is": {"not inverted": "HSE06, HISS and r²SCAN", "inverted": "DD-r²SCAN"}, "the_hole's_capture_is": {"inverted": "HSE06, DD-r²SCAN, HISS and r²SCAN"}, "range_of_λ_among_the_hybrids_as_percent_of_its_mean": 9}, "atoms_in_HSE06": {"orbital_that_takes_the_carrier": "By Löwdin's projections at x = 0.4 and one k-point, which can make like atoms differ, it has 51% on Ge1 (mostly p), 14% on N3 (mostly p) and 12% on H1 (mostly s), and 2% on the half of the atoms that is furthest from the defect.", "bonds_and_near_distances_that_change_most_Å_from_-2_to_-3": ["N3–Ge1 2.085 → 2.592", "N1–Ge1 1.949 → 2.058", "N4–Ge1 1.877 → 1.944", "Si2–N3 1.675 → 1.628", "Si1–N3 1.675 → 1.635", "Si1–N6 1.749 → 1.770"], "columns": "atom | place at x = 0, in Å from the defect's middle | move to x = 1, in Å | moments at x = 0 and 1, in μB | Bader charges likewise", "nearest_atoms": ["Ge1 | -0.14 0.01 0.34 | -0.26 -0.24 -0.13 | 0.38 0.00 | 1.49 1.03", "H1 | -0.99 -0.83 -0.73 | 0.25 -0.11 -0.47 | 0.13 0.00 | -0.39 -0.49", "N1 | 0.18 1.30 -1.09 | -0.03 -0.02 0.00 | 0.00 0.00 | -2.20 -2.22", "N2 | 2.82 1.53 0.40 | 0.03 0.01 0.00 | 0.00 0.00 | -2.30 -2.30", "N3 | 0.19 1.33 1.92 | 0.07 0.20 0.08 | 0.14 0.00 | -2.19 -2.29", "N4 | 1.40 -1.06 0.38 | -0.05 -0.01 -0.02 | 0.04 0.00 | -2.20 -2.23", "N5 | -2.16 1.58 0.39 | -0.06 0.11 0.00 | 0.03 0.00 | -2.38 -2.39", "Si1 | -1.32 2.04 1.89 | 0.04 0.00 -0.01 | 0.03 0.00 | 3.19 3.18", "Si2 | 1.10 0.83 3.24 | 0.00 0.04 0.00 | 0.03 0.00 | 3.18 3.18", "N6 | -2.18 1.55 3.33 | 0.01 -0.01 -0.01 | 0.00 0.00 | -2.40 -2.40"]}, "curves_in_HSE06": {"columns": "x | Q in u½Å | the cell's energy in eV above its own minimum, of Ge_Si–H_i(-2) | of Ge_Si–H_i(-3). Brackets mark a point that the curve leaves out, as one charge's electrons are changing their state there or before it, and a dash one that wasn't obtained.", "points": ["-1.12 | -3.95 | 2.646 | –", "-0.85 | -3.00 | 1.422 | (3.820)", "-0.59 | -2.06 | 0.627 | (2.967)", "-0.31 | -1.10 | 0.165 | 2.175", "0.00 | 0.00 | 0.000 | 1.329", "0.20 | 0.70 | 0.059 | 0.868", "0.40 | 1.41 | 0.225 | 0.495", "0.60 | 2.11 | 0.481 | 0.222", "0.80 | 2.82 | 0.815 | 0.056", "1.00 | 3.52 | 1.220 | 0.000", "1.32 | 4.64 | 1.985 | 0.142", "1.65 | 5.81 | 2.926 | 0.598", "2.00 | 7.03 | (3.982) | 1.389", "2.37 | 8.37 | – | 2.576"]}, "host_crystal": {"primitive_cell_Å": ["0.0000 0.0000 -2.9061", "3.8027 -6.5865 0.0000", "-7.6055 0.0000 0.0000"], "supercell_matrix": [[0, 2, 1], [0, 1, -1], [-4, -1, 0]], "nearest_image_Å": 13.2, "means_over_directions_in_r²SCAN": {"optical_permittivity": 4.02, "static_permittivity": 7.75, "mean_longitudinal_optical_phonon_meV": 130}, "masses_of_one_band_and_valley_in_HSE06": {"electron": {"density_of_states": 0.71, "harmonic_mean": 0.47}, "hole": {"density_of_states": 1.0, "harmonic_mean": 0.96}}}, "notes_on_the_results": {"notes_with_values_in_HSE06_unless_they_name_another_method": ["This Ge_Si–H_i(-2) lies 0.69 eV above the lowest that was found at that charge, and so is metastable. The level between the two charges' lowest states is at 5.24 eV from the valence band's edge.", "In Ge_Si–H_i(-2), Ge has left its site.", "Ge_Si–H_i(-2) is never the lowest charge (a negative U), by at least 0.26 eV: -1 and -3 are equal at 5.50 eV from the valence band's edge.", "In Ge_Si–H_i(-3), Ge has left its site.", "In the search for starts this pair at -3 lay above its separated parts at every Fermi level, so there it isn't bound, and would last only while they can't move."]}, "run_times": ["HSE06 relaxation and search for lower electronic states in our DFT code, 4 runs (169 atoms): 19 to 23 s each on one H100.", "HSE06 in our DFT code: both charges' relaxations, the points of both curves, and the searches for lower electronic states (169 atoms): 144 s on one H100.", "HSE06 relaxation of the perfect supercell, and band edges in the primitive cell, in our DFT code (168 atoms): 27 s on one H200.", "HSE06 electron–phonon couplings with the band edges in our DFT code (169 atoms): 109 s on one H100.", "DD-r²SCAN in our DFT code: both charges' relaxations, the points of both curves, and the searches for lower electronic states (169 atoms): 164 s on one H100.", "DD-r²SCAN relaxation of the perfect supercell, and band edges in the primitive cell, in our DFT code (168 atoms): 17 s on one H200.", "HISS in our DFT code: both charges' relaxations, the points of both curves, and the searches for lower electronic states (169 atoms): 186 s on one H100.", "HISS relaxation of the perfect supercell, and band edges in the primitive cell, in our DFT code (168 atoms): 37 s on one H200.", "r²SCAN in our DFT code: both charges' relaxations, the points of both curves, and the searches for lower electronic states (169 atoms): 553 s on 32 vCPUs (AMD EPYC 9755).", "r²SCAN relaxation of the perfect supercell, and band edges in the primitive cell, in our DFT code (168 atoms): 12 s on 32 vCPUs (AMD EPYC)."]}